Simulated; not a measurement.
{"formula": "MoI2", "space_group": "Cmce", "property": "a calculation that gave no result", "of": "the cohesive energy", "method": {"name": "diffusion Monte Carlo on cohesion, starting from the crystal as relaxed in r²SCAN+U+rVV10 (U = 2.7 eV on Mo)", "program": "Quantum ESPRESSO 7.5; QMCPACK 4.4.0", "in_general": "Fixed-node diffusion Monte Carlo on LDA's orbitals with ccECP pseudopotentials, extrapolated from two supercells and two time steps, without vibrations or spin–orbit coupling. In our tests this set-up missed twelve simple crystals' measurements without zero-point energy (Goldzak et al., 2022) by 0.05 eV per atom on average and 0.12 at most. r²SCAN's average was 0.06. This set-up missed some compounds of Ti or later groups' metals by up to 0.8. Quantum ESPRESSO gives the crystal's orbitals and size corrections, and QMCPACK its energy. The free atoms are QMCPACK's on PySCF's orbitals, or PySCF's alone for H, Li, Be, Na and Mg. Our own scripts extrapolate the energies."}, "notes": ["Its times may leave out other runs that it had begun."], "structure": {"cell": {"a": 15.809, "b": 12.66, "c": 12.659}, "sites": [["Mo", "8d", 0.1187, 0, 0], ["Mo", "8f", 0, 0.0652, 0.1335], ["Mo", "8f", 0, 0.1336, 0.935], ["I", "8d", 0.2972, 0, 0], ["I", "8f", 0, 0.1532, 0.3468], ["I", "16g", 0.1244, 0.0728, 0.7905], ["I", "16g", 0.125, 0.2093, 0.0727]], "relaxed_in": "r²SCAN+U+rVV10 (U = 2.7 eV on Mo)", "starting_structure": "a measured one from the Crystallography Open Database"}, "notes_on_the_results": {"notes": ["The calculation failed on MoI₂ in Cmce. In one of its supercells the walk, or the fit of its trial wavefunction, was unstable."]}, "run_times": {"this_calculation": ["Quantum ESPRESSO, LDA ground states without and with the KZK finite-size correction (36 atoms, 2×2×2 k-mesh, 280 Ry cutoff): 3.6 h on 32 vCPUs (AMD EPYC)."]}}